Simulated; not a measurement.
{"material": "amorphous Sr₀.₆Nd₀.₄O₁.₂ on 4H-SiC", "family": "amorphous insulators on GaN and silicon carbide", "design": {"channel": "4H-SiC", "host": "Sr", "guest": "Nd", "share": 0.4, "nitrogen": 0}, "what": "one periodic stack of amorphous Sr₀.₆Nd₀.₄O₁.₂ and 4H-SiC(0001), with two interfaces", "formula": "Nd16Sr24C120H24O60Si120", "method": "Quenched from the melt with the learned potential PET-MAD, and partly relaxed in r²SCAN (our DFT code) with the channel's inner planes held. The barriers use this stack's line-up, HSE06 edges for the channel, and dielectric-dependent PBE0 edges for the vibrating glass. The channel is two mirrored halves, whose backs are capped with hydrogen and face each other across a gap.", "check_against_measurements": {"summary": "Barriers for holes were compared with 18 photoemission values from three groups, mostly of simple oxides on GaN. A change of insulator within one group's values was 0.63 eV off, against 1.03 eV for predicting no change, but among the metal oxides alone it was hardly better than predicting no change. Barriers for electrons failed the same check (1.6 eV off, no better than no change), and oxynitrides, the interface's own dipole and the other properties are unchecked.", "properties": {"barrier for holes": {"bar": "missed, with an error in a change of 0.63 eV, where 0.5 was allowed and predicting no change gives 1.03", "least_change_taken_as_resolved": "0.65 eV"}}, "failed": {"barrier for electrons": "an error in a change of 1.63 eV, against a bar of 0.50 and 1.60 for predicting no change"}}, "known_limit": "Against 12 measured cases on GaN and SiC, ten of this method's conduction edges were within about 0.8 eV, as often high as low. MgO's was about 3 eV too low, and that of an oxide of Al and Ti 1.5 eV too high. So a change in the barrier for electrons between insulators was no better than predicting none. Where our DFT code holds a lanthanide's 4f shell in the core, it uses pslibrary's PAW files with an added f projector. That projector was set by agreement with VASP, so a repeat in VASP isn't wholly independent.", "caveats": ["The learned potential treated Nd as La. DFT has Nd with its 4f shell in the core, so the edges leave out any 4f levels.", "By our own rule, a cell is partly crystallised if its cations' strongest Bragg peak is over half a perfect crystal's. Glassy ones have 0.15 to 0.4 of it, and some lie between.", "The hybrid's gaps of these glasses can miss those of real films by about 2 eV either way. Silica's is 9.9 eV against a measured 8.9 (Afanas'ev and Stesmans, 2000), and MgO's barriers on GaN are 2.3 eV for holes and 0.1 for electrons, against a measured 1.2 and 2.8 (Supardan and colleagues, 2019)."], "quench_ps": 13.8, "partly_crystallised": false, "strongest_bragg_peak_of_the_cations": 0.426, "barriers_ev": {"electrons": -0.732, "holes": 2.074}, "r2scan_gap_at_one_k_point_ev": 1.847, "largest_force_left_ev_angstrom": 0.211, "structure_from_learned_potential": {"lattice_angstrom": [[9.228, 5.328, 0.0], [-9.228, 5.328, 0.0], [0.0, 0.0, 48.649]], "sites_fractional": [["Si", 0.0035, 0.507, 0.5639], ["Si", 0.1687, 0.837, 0.5652], ["Si", 0.0006, 0.0005, 0.5648], ["Si", 0.1767, 0.3332, 0.5649], ["Si", 0.3323, 0.6689, 0.5634], ["Si", 0.3418, 0.1703, 0.5649], ["Si", 0.503, 0.5013, 0.5525], ["Si", 0.6603, 0.8312, 0.5646], ["Si", 0.5049, 0.0066, 0.5643], ["Si", 0.6749, 0.3444, 0.5627], ["Si", 0.8337, 0.67, 0.5627], ["Si", 0.8357, 0.1721, 0.5659], ["C", 0.1687, 0.6711, 0.5505], ["C", 0.3362, 0.0025, 0.5513], ["C", 0.1709, 0.1664, 0.5513], ["C", 0.3354, 0.5024, 0.5497], ["C", 0.4995, 0.8361, 0.5507], ["C", 0.5037, 0.3345, 0.5492], ["C", 0.6684, 0.6708, 0.5493], ["C", 0.8315, 0.0009, 0.5523], ["C", 0.6715, 0.1734, 0.551], ["C", 0.8384, 0.5064, 0.5495], ["C", 0.0018, 0.8358, 0.5508], ["C", 0.0064, 0.3365, 0.5525], ["Si", 0.1669, 0.6682, 0.5119], ["Si", 0.3331, 0.9998, 0.5123], ["Si", 0.1667, 0.1657, 0.5123], ["Si", 0.3321, 0.5002, 0.5105], ["Si", 0.4998, 0.8346, 0.5119], ["Si", 0.5002, 0.3318, 0.5103], ["Si", 0.6682, 0.6688, 0.5103], ["Si", 0.8328, 0.0007, 0.5126], ["Si", 0.6681, 0.1677, 0.5121], ["Si", 0.835, 0.5012, 0.5113], ["Si", 0.0011, 0.834, 0.5121], ["Si", 0.0007, 0.3332, 0.5127], ["C", 0.1667, 0.5, 0.4987], ["C", 0.3333, 0.8333, 0.4987], ["C", 0.1667, 1.0, 0.4987], ["C", 0.3333, 0.3333, 0.4987], ["C", 0.5, 0.6667, 0.4987], ["C", 0.5, 0.1667, 0.4987], ["C", 0.6667, 0.5, 0.4987], ["C", 0.8333, 0.8333, 0.4987], ["C", 0.6667, 1.0, 0.4987], ["C", 0.8333, 0.3333, 0.4987], ["C", 0.0, 0.6667, 0.4987], ["C", 0.0, 0.1667, 0.4987], ["Si", 0.1667, 0.5, 0.4598], ["Si", 0.3333, 0.8333, 0.4598], ["Si", 0.1667, 1.0, 0.4598], ["Si", 0.3333, 0.3333, 0.4598], ["Si", 0.5, 0.6667, 0.4598], ["Si", 0.5, 0.1667, 0.4598], ["Si", 0.6667, 0.5, 0.4598], ["Si", 0.8333, 0.8333, 0.4598], ["Si", 0.6667, 1.0, 0.4598], ["Si", 0.8333, 0.3333, 0.4598], ["Si", 0.0, 0.6667, 0.4598], ["Si", 0.0, 0.1667, 0.4598], ["C", 0.1667, 0.6667, 0.4468], ["C", 0.3333, 0.0, 0.4468], ["C", 0.1667, 0.1667, 0.4468], ["C", 0.3333, 0.5, 0.4468], ["C", 0.5, 0.8333, 0.4468], ["C", 0.5, 0.3333, 0.4468], ["C", 0.6667, 0.6667, 0.4468], ["C", 0.8333, 0.0, 0.4468], ["C", 0.6667, 0.1667, 0.4468], ["C", 0.8333, 0.5, 0.4468], ["C", 0.0, 0.8333, 0.4468], ["C", 0.0, 0.3333, 0.4468], ["Si", 0.1667, 0.6667, 0.408], ["Si", 0.3333, 0.0, 0.408], ["Si", 0.1667, 0.1667, 0.408], ["Si", 0.3333, 0.5, 0.408], ["Si", 0.5, 0.8333, 0.408], ["Si", 0.5, 0.3333, 0.408], ["Si", 0.6667, 0.6667, 0.408], ["Si", 0.8333, 0.0, 0.408], ["Si", 0.6667, 0.1667, 0.408], ["Si", 0.8333, 0.5, 0.408], ["Si", 0.0, 0.8333, 0.408], ["Si", 0.0, 0.3333, 0.408], ["C", 1.0, 0.5, 0.3952], ["C", 0.1667, 0.8333, 0.3952], ["C", 0.0, 0.0, 0.3952], ["C", 0.1667, 0.3333, 0.3952], ["C", 0.3333, 0.6667, 0.3952], ["C", 0.3333, 0.1667, 0.3952], ["C", 0.5, 0.5, 0.3952], ["C", 0.6667, 0.8333, 0.3952], ["C", 0.5, 1.0, 0.3952], ["C", 0.6667, 0.3333, 0.3952], ["C", 0.8333, 0.6667, 0.3952], ["C", 0.8333, 0.1667, 0.3952], ["Si", 1.0, 0.5, 0.3563], ["Si", 0.1667, 0.8333, 0.3563], ["Si", 0.0, 0.0, 0.3563], ["Si", 0.1667, 0.3333, 0.3563], ["Si", 0.3333, 0.6667, 0.3563], ["Si", 0.3333, 0.1667, 0.3563], ["Si", 0.5, 0.5, 0.3563], ["Si", 0.6667, 0.8333, 0.3563], ["Si", 0.5, 1.0, 0.3563], ["Si", 0.6667, 0.3333, 0.3563], ["Si", 0.8333, 0.6667, 0.3563], ["Si", 0.8333, 0.1667, 0.3563], ["C", 0.1667, 0.6667, 0.3433], ["C", 0.3333, 0.0, 0.3433], ["C", 0.1667, 0.1667, 0.3433], ["C", 0.3333, 0.5, 0.3433], ["C", 0.5, 0.8333, 0.3433], ["C", 0.5, 0.3333, 0.3433], ["C", 0.6667, 0.6667, 0.3433], ["C", 0.8333, 0.0, 0.3433], ["C", 0.6667, 0.1667, 0.3433], ["C", 0.8333, 0.5, 0.3433], ["C", 0.0, 0.8333, 0.3433], ["C", 0.0, 0.3333, 0.3433], ["H", 0.1667, 0.6667, 0.3213], ["H", 0.3333, 0.0, 0.3213], ["H", 0.1667, 0.1667, 0.3213], ["H", 0.3333, 0.5, 0.3213], ["H", 0.5, 0.8333, 0.3213], ["H", 0.5, 0.3333, 0.3213], ["H", 0.6667, 0.6667, 0.3213], ["H", 0.8333, 0.0, 0.3213], ["H", 0.6667, 0.1667, 0.3213], ["H", 0.8333, 0.5, 0.3213], ["H", 0.0, 0.8333, 0.3213], ["H", 0.0, 0.3333, 0.3213], ["Si", 0.0067, 0.504, 0.999], ["Si", 0.1728, 0.8328, 0.9995], ["Si", 0.9946, 0.0036, 1.0], ["Si", 0.1668, 0.3312, 0.012], ["Si", 0.3344, 0.6662, 0.9996], ["Si", 0.3273, 0.1584, 0.9996], ["Si", 0.4896, 0.4866, 0.9982], ["Si", 0.666, 0.8346, 0.9997], ["Si", 0.5025, 0.0021, 0.9978], ["Si", 0.669, 0.3348, 0.9979], ["Si", 0.8363, 0.67, 0.997], ["Si", 0.8413, 0.1734, 0.9994], ["C", 0.1695, 0.6667, 0.0131], ["C", 0.336, 0.9989, 0.0129], ["C", 0.1651, 0.1633, 0.0143], ["C", 0.3343, 0.5004, 0.0139], ["C", 0.4987, 0.8334, 0.0122], ["C", 0.4976, 0.3276, 0.012], ["C", 0.6629, 0.6612, 0.0106], ["C", 0.8312, 0.0019, 0.0135], ["C", 0.6702, 0.1687, 0.0115], ["C", 0.8371, 0.5027, 0.0111], ["C", 0.0024, 0.8365, 0.0113], ["C", 0.0025, 0.3376, 0.0145], ["Si", 0.1671, 0.6672, 0.0517], ["Si", 0.3346, 0.9999, 0.0515], ["Si", 0.1664, 0.1646, 0.0532], ["Si", 0.3351, 0.5018, 0.053], ["Si", 0.4995, 0.834, 0.0512], ["Si", 0.5004, 0.3324, 0.0511], ["Si", 0.6663, 0.6651, 0.0506], ["Si", 0.8322, 0.9998, 0.0518], ["Si", 0.6666, 0.1665, 0.0508], ["Si", 0.834, 0.501, 0.0507], ["Si", 0.9999, 0.8333, 0.0509], ["Si", 0.9989, 0.3342, 0.0532], ["C", 0.1667, 0.5, 0.0646], ["C", 0.3333, 0.8333, 0.0646], ["C", 0.1667, 1.0, 0.0646], ["C", 0.3333, 0.3333, 0.0646], ["C", 0.5, 0.6667, 0.0646], ["C", 0.5, 0.1667, 0.0646], ["C", 0.6667, 0.5, 0.0646], ["C", 0.8333, 0.8333, 0.0646], ["C", 0.6667, 1.0, 0.0646], ["C", 0.8333, 0.3333, 0.0646], ["C", 0.0, 0.6667, 0.0646], ["C", 0.0, 0.1667, 0.0646], ["Si", 0.1667, 0.5, 0.1035], ["Si", 0.3333, 0.8333, 0.1035], ["Si", 0.1667, 1.0, 0.1035], ["Si", 0.3333, 0.3333, 0.1035], ["Si", 0.5, 0.6667, 0.1035], ["Si", 0.5, 0.1667, 0.1035], ["Si", 0.6667, 0.5, 0.1035], ["Si", 0.8333, 0.8333, 0.1035], ["Si", 0.6667, 1.0, 0.1035], ["Si", 0.8333, 0.3333, 0.1035], ["Si", 0.0, 0.6667, 0.1035], ["Si", 0.0, 0.1667, 0.1035], ["C", 0.1667, 0.6667, 0.1165], ["C", 0.3333, 0.0, 0.1165], ["C", 0.1667, 0.1667, 0.1165], ["C", 0.3333, 0.5, 0.1165], ["C", 0.5, 0.8333, 0.1165], ["C", 0.5, 0.3333, 0.1165], ["C", 0.6667, 0.6667, 0.1165], ["C", 0.8333, 0.0, 0.1165], ["C", 0.6667, 0.1667, 0.1165], ["C", 0.8333, 0.5, 0.1165], ["C", 0.0, 0.8333, 0.1165], ["C", 0.0, 0.3333, 0.1165], ["Si", 0.1667, 0.6667, 0.1553], ["Si", 0.3333, 0.0, 0.1553], ["Si", 0.1667, 0.1667, 0.1553], ["Si", 0.3333, 0.5, 0.1553], ["Si", 0.5, 0.8333, 0.1553], ["Si", 0.5, 0.3333, 0.1553], ["Si", 0.6667, 0.6667, 0.1553], ["Si", 0.8333, 0.0, 0.1553], ["Si", 0.6667, 0.1667, 0.1553], ["Si", 0.8333, 0.5, 0.1553], ["Si", 0.0, 0.8333, 0.1553], ["Si", 0.0, 0.3333, 0.1553], ["C", 1.0, 0.5, 0.1681], ["C", 0.1667, 0.8333, 0.1681], ["C", 0.0, 0.0, 0.1681], ["C", 0.1667, 0.3333, 0.1681], ["C", 0.3333, 0.6667, 0.1681], ["C", 0.3333, 0.1667, 0.1681], ["C", 0.5, 0.5, 0.1681], ["C", 0.6667, 0.8333, 0.1681], ["C", 0.5, 1.0, 0.1681], ["C", 0.6667, 0.3333, 0.1681], ["C", 0.8333, 0.6667, 0.1681], ["C", 0.8333, 0.1667, 0.1681], ["Si", 1.0, 0.5, 0.207], ["Si", 0.1667, 0.8333, 0.207], ["Si", 0.0, 0.0, 0.207], ["Si", 0.1667, 0.3333, 0.207], ["Si", 0.3333, 0.6667, 0.207], ["Si", 0.3333, 0.1667, 0.207], ["Si", 0.5, 0.5, 0.207], ["Si", 0.6667, 0.8333, 0.207], ["Si", 0.5, 1.0, 0.207], ["Si", 0.6667, 0.3333, 0.207], ["Si", 0.8333, 0.6667, 0.207], ["Si", 0.8333, 0.1667, 0.207], ["C", 0.1667, 0.6667, 0.22], ["C", 0.3333, 0.0, 0.22], ["C", 0.1667, 0.1667, 0.22], ["C", 0.3333, 0.5, 0.22], ["C", 0.5, 0.8333, 0.22], ["C", 0.5, 0.3333, 0.22], ["C", 0.6667, 0.6667, 0.22], ["C", 0.8333, 0.0, 0.22], ["C", 0.6667, 0.1667, 0.22], ["C", 0.8333, 0.5, 0.22], ["C", 0.0, 0.8333, 0.22], ["C", 0.0, 0.3333, 0.22], ["H", 0.1667, 0.6667, 0.242], ["H", 0.3333, 0.0, 0.242], ["H", 0.1667, 0.1667, 0.242], ["H", 0.3333, 0.5, 0.242], ["H", 0.5, 0.8333, 0.242], ["H", 0.5, 0.3333, 0.242], ["H", 0.6667, 0.6667, 0.242], ["H", 0.8333, 0.0, 0.242], ["H", 0.6667, 0.1667, 0.242], ["H", 0.8333, 0.5, 0.242], ["H", 0.0, 0.8333, 0.242], ["H", 0.0, 0.3333, 0.242], ["O", 0.0217, 0.2936, 0.842], ["O", 0.1981, 0.434, 0.9062], ["Nd", 0.2794, 0.994, 0.8738], ["Nd", 0.7214, 0.4777, 0.6895], ["O", 0.6297, 0.0187, 0.6606], ["Nd", 0.6892, 0.0923, 0.874], ["O", 0.443, 0.4544, 0.9657], ["O", 0.2923, 0.6438, 0.8426], ["O", 0.3801, 0.613, 0.6587], ["O", 0.7009, 0.5673, 0.901], ["O", 0.1601, 0.4169, 0.7209], ["Sr", 0.8301, 0.321, 0.8163], ["O", 0.6255, 0.6005, 0.842], ["O", 0.0007, 0.5199, 0.5971], ["Sr", 0.8077, 0.9741, 0.6267], ["O", 0.8833, 0.2082, 0.9672], ["O", 0.8347, 0.1793, 0.5999], ["O", 0.0705, 0.2001, 0.6593], ["O", 0.6363, 0.8014, 0.5976], ["O", 0.2884, 0.9331, 0.8276], ["Sr", 0.0905, 0.1825, 0.7472], ["Nd", 0.362, 0.8126, 0.93], ["O", 0.6922, 0.9416, 0.8363], ["Nd", 0.4029, 0.1828, 0.8102], ["Nd", 0.0575, 0.7502, 0.8154], ["O", 0.2135, 0.0481, 0.7198], ["O", 0.8025, 0.3394, 0.8908], ["O", 0.54, 0.7793, 0.9052], ["Nd", 0.4586, 0.8461, 0.8146], ["O", 0.1592, 0.7775, 0.9028], ["Sr", 0.6166, 0.6486, 0.9389], ["O", 0.2903, 0.1326, 0.9672], ["O", 0.7529, 0.3142, 0.7161], ["O", 0.5034, 0.0045, 0.964], ["O", 0.6795, 0.37, 0.5954], ["Sr", 0.4651, 0.5535, 0.6156], ["Sr", 0.3127, 0.3753, 0.6845], ["O", 0.8635, 0.4296, 0.6552], ["O", 0.6671, 0.8445, 0.9668], ["Sr", 0.4184, 0.0494, 0.6903], ["Sr", 0.8542, 0.4969, 0.9333], ["O", 0.9025, 0.5488, 0.8394], ["Nd", 0.1059, 0.1937, 0.8777], ["Nd", 0.6619, 0.6092, 0.7972], ["O", 0.8132, 0.6711, 0.5957], ["O", 0.3793, 0.2643, 0.856], ["Nd", 0.6314, 0.2192, 0.6289], ["Sr", 0.385, 0.6103, 0.7428], ["Nd", 0.0803, 0.9223, 0.9398], ["Sr", 0.7911, 0.8166, 0.8702], ["Sr", 0.2063, 0.4518, 0.8072], ["Sr", 0.4264, 0.5786, 0.8732], ["Sr", 0.366, 0.8304, 0.6273], ["Sr", 0.7326, 0.0338, 0.9372], ["Nd", 0.1682, 0.3933, 0.9512], ["O", 0.1451, 0.6486, 0.7802], ["Sr", 0.6619, 0.1917, 0.7588], ["O", 0.3748, 0.1889, 0.5975], ["Nd", 0.0091, 0.883, 0.6945], ["O", 0.9121, 0.2525, 0.7739], ["O", 0.0106, 0.6807, 0.7143], ["O", 0.3288, 0.6413, 0.9661], ["O", 0.6012, 0.1802, 0.8404], ["O", 0.1983, 0.8711, 0.6623], ["O", 0.1664, 0.8366, 0.599], ["O", 0.0293, 0.4987, 0.9658], ["O", 0.8106, 0.7146, 0.664], ["O", 0.6344, 0.3671, 0.79], ["Nd", 0.9511, 0.6619, 0.6274], ["O", 0.6698, 0.342, 0.9646], ["O", 0.8761, 0.0523, 0.8956], ["O", 0.4822, 0.0367, 0.9024], ["O", 0.9925, 0.0259, 0.9671], ["O", 0.2127, 0.3439, 0.5976], ["O", 0.9986, 0.999, 0.5982], ["O", 0.8455, 0.6819, 0.9633], ["O", 0.3987, 0.8093, 0.7137], ["Sr", 0.192, 0.0882, 0.6287], ["O", 0.8341, 0.9602, 0.7054], ["Sr", 0.0642, 0.5243, 0.8735], ["Sr", 0.0489, 0.3669, 0.6255], ["O", 0.1864, 0.8262, 0.9662], ["O", 0.2174, 0.1042, 0.9091], ["O", 0.4507, 0.0053, 0.7786], ["Sr", 0.246, 0.8663, 0.7492], ["Nd", 0.6024, 0.7883, 0.6878], ["Nd", 0.6583, 0.4171, 0.8646], ["O", 0.5392, 0.5718, 0.7097], ["O", 0.2096, 0.2205, 0.7902], ["O", 0.5167, 0.0166, 0.5977], ["O", 0.4677, 0.6502, 0.7887], ["Sr", 0.8665, 0.1915, 0.6884], ["O", 0.509, 0.2863, 0.6667], ["Sr", 0.9854, 0.4754, 0.7452], ["O", 0.0436, 0.9717, 0.8529], ["Sr", 0.9485, 0.0495, 0.8129], ["Sr", 0.1867, 0.6491, 0.6864], ["Sr", 0.4692, 0.2154, 0.9347], ["O", 0.3257, 0.6499, 0.5963], ["O", 0.8955, 0.8039, 0.7951]]}, "structure_after_r2scan": {"lattice_angstrom": [[9.228, 5.328, 0.0], [-9.228, 5.328, 0.0], [0.0, 0.0, 48.649]], "sites_fractional": [["Si", 0.0017, 0.5032, 0.564], ["Si", 0.1644, 0.8337, 0.5654], ["Si", 0.9982, 0.9997, 0.5646], ["Si", 0.1737, 0.3314, 0.5646], ["Si", 0.3306, 0.6676, 0.5629], ["Si", 0.3384, 0.168, 0.565], ["Si", 0.5015, 0.4996, 0.5527], ["Si", 0.6571, 0.8276, 0.5644], ["Si", 0.5006, 0.0026, 0.5643], ["Si", 0.6727, 0.343, 0.5634], ["Si", 0.8326, 0.6691, 0.5631], ["Si", 0.8305, 0.1672, 0.5658], ["C", 0.1659, 0.6687, 0.5505], ["C", 0.3328, 0.9997, 0.5515], ["C", 0.1687, 0.165, 0.5512], ["C", 0.3339, 0.5008, 0.5496], ["C", 0.4977, 0.8346, 0.5505], ["C", 0.5016, 0.3328, 0.5496], ["C", 0.667, 0.6685, 0.5492], ["C", 0.8287, 0.9983, 0.5522], ["C", 0.6676, 0.171, 0.5514], ["C", 0.8368, 0.5047, 0.5499], ["C", 0.9997, 0.8349, 0.5509], ["C", 0.0027, 0.3331, 0.5525], ["Si", 0.1664, 0.668, 0.512], ["Si", 0.3322, 0.9991, 0.5124], ["Si", 0.1664, 0.1653, 0.5123], ["Si", 0.3322, 0.5, 0.5104], ["Si", 0.4996, 0.8345, 0.5119], ["Si", 0.5, 0.3316, 0.5104], ["Si", 0.668, 0.6683, 0.5103], ["Si", 0.8321, 0.0, 0.5127], ["Si", 0.6674, 0.1674, 0.5123], ["Si", 0.8349, 0.5009, 0.5116], ["Si", 0.0008, 0.8337, 0.5122], ["Si", 0.9999, 0.3323, 0.5127], ["C", 0.1667, 0.5, 0.4987], ["C", 0.3333, 0.8333, 0.4987], ["C", 0.1667, 1.0, 0.4987], ["C", 0.3333, 0.3333, 0.4987], ["C", 0.5, 0.6667, 0.4987], ["C", 0.5, 0.1667, 0.4987], ["C", 0.6667, 0.5, 0.4987], ["C", 0.8333, 0.8333, 0.4987], ["C", 0.6667, 1.0, 0.4987], ["C", 0.8333, 0.3333, 0.4987], ["C", 0.0, 0.6667, 0.4987], ["C", 0.0, 0.1667, 0.4987], ["Si", 0.1667, 0.5, 0.4598], ["Si", 0.3333, 0.8333, 0.4598], ["Si", 0.1667, 1.0, 0.4598], ["Si", 0.3333, 0.3333, 0.4598], ["Si", 0.5, 0.6667, 0.4598], ["Si", 0.5, 0.1667, 0.4598], ["Si", 0.6667, 0.5, 0.4598], ["Si", 0.8333, 0.8333, 0.4598], ["Si", 0.6667, 1.0, 0.4598], ["Si", 0.8333, 0.3333, 0.4598], ["Si", 0.0, 0.6667, 0.4598], ["Si", 0.0, 0.1667, 0.4598], ["C", 0.1667, 0.6667, 0.4468], ["C", 0.3333, 0.0, 0.4468], ["C", 0.1667, 0.1667, 0.4468], ["C", 0.3333, 0.5, 0.4468], ["C", 0.5, 0.8333, 0.4468], ["C", 0.5, 0.3333, 0.4468], ["C", 0.6667, 0.6667, 0.4468], ["C", 0.8333, 0.0, 0.4468], ["C", 0.6667, 0.1667, 0.4468], ["C", 0.8333, 0.5, 0.4468], ["C", 0.0, 0.8333, 0.4468], ["C", 0.0, 0.3333, 0.4468], ["Si", 0.1667, 0.6667, 0.408], ["Si", 0.3333, 0.0, 0.408], ["Si", 0.1667, 0.1667, 0.408], ["Si", 0.3333, 0.5, 0.408], ["Si", 0.5, 0.8333, 0.408], ["Si", 0.5, 0.3333, 0.408], ["Si", 0.6667, 0.6667, 0.408], ["Si", 0.8333, 0.0, 0.408], ["Si", 0.6667, 0.1667, 0.408], ["Si", 0.8333, 0.5, 0.408], ["Si", 0.0, 0.8333, 0.408], ["Si", 0.0, 0.3333, 0.408], ["C", 1.0, 0.5, 0.3952], ["C", 0.1667, 0.8333, 0.3952], ["C", 0.0, 0.0, 0.3952], ["C", 0.1667, 0.3333, 0.3952], ["C", 0.3333, 0.6667, 0.3952], ["C", 0.3333, 0.1667, 0.3952], ["C", 0.5, 0.5, 0.3952], ["C", 0.6667, 0.8333, 0.3952], ["C", 0.5, 1.0, 0.3952], ["C", 0.6667, 0.3333, 0.3952], ["C", 0.8333, 0.6667, 0.3952], ["C", 0.8333, 0.1667, 0.3952], ["Si", 1.0, 0.5, 0.3563], ["Si", 0.1667, 0.8333, 0.3563], ["Si", 0.0, 0.0, 0.3563], ["Si", 0.1667, 0.3333, 0.3563], ["Si", 0.3333, 0.6667, 0.3563], ["Si", 0.3333, 0.1667, 0.3563], ["Si", 0.5, 0.5, 0.3563], ["Si", 0.6667, 0.8333, 0.3563], ["Si", 0.5, 1.0, 0.3563], ["Si", 0.6667, 0.3333, 0.3563], ["Si", 0.8333, 0.6667, 0.3563], ["Si", 0.8333, 0.1667, 0.3563], ["C", 0.1667, 0.6667, 0.3433], ["C", 0.3333, 0.0, 0.3433], ["C", 0.1667, 0.1667, 0.3433], ["C", 0.3333, 0.5, 0.3433], ["C", 0.5, 0.8333, 0.3433], ["C", 0.5, 0.3333, 0.3433], ["C", 0.6667, 0.6667, 0.3433], ["C", 0.8333, 0.0, 0.3433], ["C", 0.6667, 0.1667, 0.3433], ["C", 0.8333, 0.5, 0.3433], ["C", 0.0, 0.8333, 0.3433], ["C", 0.0, 0.3333, 0.3433], ["H", 0.1667, 0.6667, 0.3213], ["H", 0.3333, 0.0, 0.3213], ["H", 0.1667, 0.1667, 0.3213], ["H", 0.3333, 0.5, 0.3213], ["H", 0.5, 0.8333, 0.3213], ["H", 0.5, 0.3333, 0.3213], ["H", 0.6667, 0.6667, 0.3213], ["H", 0.8333, 0.0, 0.3213], ["H", 0.6667, 0.1667, 0.3213], ["H", 0.8333, 0.5, 0.3213], ["H", 0.0, 0.8333, 0.3213], ["H", 0.0, 0.3333, 0.3213], ["Si", 0.0043, 0.5032, 0.9992], ["Si", 0.1722, 0.8313, 0.9997], ["Si", 0.9937, 0.0023, 1.0], ["Si", 0.1662, 0.3307, 0.0116], ["Si", 0.3323, 0.6645, 0.9993], ["Si", 0.3272, 0.1571, 0.9993], ["Si", 0.4864, 0.484, 0.9985], ["Si", 0.6659, 0.8365, 0.9995], ["Si", 0.5009, 0.9994, 0.998], ["Si", 0.6657, 0.3315, 0.9979], ["Si", 0.8356, 0.67, 0.9967], ["Si", 0.8412, 0.172, 0.9994], ["C", 0.1679, 0.6651, 0.0132], ["C", 0.3352, 0.998, 0.013], ["C", 0.1649, 0.1632, 0.014], ["C", 0.3329, 0.4998, 0.014], ["C", 0.4974, 0.8315, 0.0123], ["C", 0.4964, 0.3262, 0.0121], ["C", 0.6617, 0.6614, 0.01], ["C", 0.8313, 0.0013, 0.0136], ["C", 0.6694, 0.1669, 0.0114], ["C", 0.8344, 0.5012, 0.0109], ["C", 0.0019, 0.8354, 0.0113], ["C", 0.0017, 0.3368, 0.0144], ["Si", 0.167, 0.667, 0.0516], ["Si", 0.3346, 0.9998, 0.0514], ["Si", 0.1664, 0.1646, 0.0531], ["Si", 0.3348, 0.5018, 0.053], ["Si", 0.499, 0.8335, 0.0511], ["Si", 0.5001, 0.3318, 0.051], ["Si", 0.666, 0.6649, 0.0503], ["Si", 0.832, 0.9997, 0.0517], ["Si", 0.6665, 0.1659, 0.0507], ["Si", 0.8336, 0.5009, 0.0505], ["Si", 0.9997, 0.833, 0.0508], ["Si", 0.9989, 0.3341, 0.0532], ["C", 0.1667, 0.5, 0.0646], ["C", 0.3333, 0.8333, 0.0646], ["C", 0.1667, 1.0, 0.0646], ["C", 0.3333, 0.3333, 0.0646], ["C", 0.5, 0.6667, 0.0646], ["C", 0.5, 0.1667, 0.0646], ["C", 0.6667, 0.5, 0.0646], ["C", 0.8333, 0.8333, 0.0646], ["C", 0.6667, 1.0, 0.0646], ["C", 0.8333, 0.3333, 0.0646], ["C", 0.0, 0.6667, 0.0646], ["C", 0.0, 0.1667, 0.0646], ["Si", 0.1667, 0.5, 0.1035], ["Si", 0.3333, 0.8333, 0.1035], ["Si", 0.1667, 1.0, 0.1035], ["Si", 0.3333, 0.3333, 0.1035], ["Si", 0.5, 0.6667, 0.1035], ["Si", 0.5, 0.1667, 0.1035], ["Si", 0.6667, 0.5, 0.1035], ["Si", 0.8333, 0.8333, 0.1035], ["Si", 0.6667, 1.0, 0.1035], ["Si", 0.8333, 0.3333, 0.1035], ["Si", 0.0, 0.6667, 0.1035], ["Si", 0.0, 0.1667, 0.1035], ["C", 0.1667, 0.6667, 0.1165], ["C", 0.3333, 0.0, 0.1165], ["C", 0.1667, 0.1667, 0.1165], ["C", 0.3333, 0.5, 0.1165], ["C", 0.5, 0.8333, 0.1165], ["C", 0.5, 0.3333, 0.1165], ["C", 0.6667, 0.6667, 0.1165], ["C", 0.8333, 0.0, 0.1165], ["C", 0.6667, 0.1667, 0.1165], ["C", 0.8333, 0.5, 0.1165], ["C", 0.0, 0.8333, 0.1165], ["C", 0.0, 0.3333, 0.1165], ["Si", 0.1667, 0.6667, 0.1553], ["Si", 0.3333, 0.0, 0.1553], ["Si", 0.1667, 0.1667, 0.1553], ["Si", 0.3333, 0.5, 0.1553], ["Si", 0.5, 0.8333, 0.1553], ["Si", 0.5, 0.3333, 0.1553], ["Si", 0.6667, 0.6667, 0.1553], ["Si", 0.8333, 0.0, 0.1553], ["Si", 0.6667, 0.1667, 0.1553], ["Si", 0.8333, 0.5, 0.1553], ["Si", 0.0, 0.8333, 0.1553], ["Si", 0.0, 0.3333, 0.1553], ["C", 1.0, 0.5, 0.1681], ["C", 0.1667, 0.8333, 0.1681], ["C", 0.0, 0.0, 0.1681], ["C", 0.1667, 0.3333, 0.1681], ["C", 0.3333, 0.6667, 0.1681], ["C", 0.3333, 0.1667, 0.1681], ["C", 0.5, 0.5, 0.1681], ["C", 0.6667, 0.8333, 0.1681], ["C", 0.5, 1.0, 0.1681], ["C", 0.6667, 0.3333, 0.1681], ["C", 0.8333, 0.6667, 0.1681], ["C", 0.8333, 0.1667, 0.1681], ["Si", 1.0, 0.5, 0.207], ["Si", 0.1667, 0.8333, 0.207], ["Si", 0.0, 0.0, 0.207], ["Si", 0.1667, 0.3333, 0.207], ["Si", 0.3333, 0.6667, 0.207], ["Si", 0.3333, 0.1667, 0.207], ["Si", 0.5, 0.5, 0.207], ["Si", 0.6667, 0.8333, 0.207], ["Si", 0.5, 1.0, 0.207], ["Si", 0.6667, 0.3333, 0.207], ["Si", 0.8333, 0.6667, 0.207], ["Si", 0.8333, 0.1667, 0.207], ["C", 0.1667, 0.6667, 0.22], ["C", 0.3333, 0.0, 0.22], ["C", 0.1667, 0.1667, 0.22], ["C", 0.3333, 0.5, 0.22], ["C", 0.5, 0.8333, 0.22], ["C", 0.5, 0.3333, 0.22], ["C", 0.6667, 0.6667, 0.22], ["C", 0.8333, 0.0, 0.22], ["C", 0.6667, 0.1667, 0.22], ["C", 0.8333, 0.5, 0.22], ["C", 0.0, 0.8333, 0.22], ["C", 0.0, 0.3333, 0.22], ["H", 0.1667, 0.6667, 0.242], ["H", 0.3333, 0.0, 0.242], ["H", 0.1667, 0.1667, 0.242], ["H", 0.3333, 0.5, 0.242], ["H", 0.5, 0.8333, 0.242], ["H", 0.5, 0.3333, 0.242], ["H", 0.6667, 0.6667, 0.242], ["H", 0.8333, 0.0, 0.242], ["H", 0.6667, 0.1667, 0.242], ["H", 0.8333, 0.5, 0.242], ["H", 0.0, 0.8333, 0.242], ["H", 0.0, 0.3333, 0.242], ["O", 0.9947, 0.2874, 0.8424], ["O", 0.1689, 0.4138, 0.9062], ["Nd", 0.2811, 0.0034, 0.8766], ["Nd", 0.6937, 0.4383, 0.6874], ["O", 0.5966, 0.9856, 0.6606], ["Nd", 0.6903, 0.1214, 0.8723], ["O", 0.4348, 0.4472, 0.9662], ["O", 0.2818, 0.6252, 0.8448], ["O", 0.3604, 0.5938, 0.6574], ["O", 0.6191, 0.4956, 0.9064], ["O", 0.1541, 0.3988, 0.7218], ["Sr", 0.842, 0.3735, 0.8142], ["O", 0.6003, 0.5955, 0.8447], ["O", 0.9994, 0.5093, 0.5973], ["Sr", 0.8008, 0.9626, 0.6263], ["O", 0.886, 0.2079, 0.9672], ["O", 0.8222, 0.1672, 0.5999], ["O", 0.0554, 0.1839, 0.659], ["O", 0.6306, 0.794, 0.5972], ["O", 0.2726, 0.9281, 0.8315], ["Sr", 0.1028, 0.1633, 0.7472], ["Nd", 0.3619, 0.8197, 0.9316], ["O", 0.657, 0.9393, 0.8373], ["Nd", 0.3939, 0.1775, 0.812], ["Nd", 0.0237, 0.7769, 0.8203], ["O", 0.1895, 0.0127, 0.721], ["O", 0.802, 0.3549, 0.8902], ["O", 0.5219, 0.7636, 0.9072], ["Nd", 0.4269, 0.8273, 0.8176], ["O", 0.1642, 0.7912, 0.9048], ["Sr", 0.608, 0.6499, 0.9411], ["O", 0.2908, 0.1294, 0.9668], ["O", 0.7323, 0.2886, 0.7173], ["O", 0.5007, 0.9971, 0.9645], ["O", 0.6772, 0.3681, 0.5963], ["Sr", 0.4508, 0.54, 0.614], ["Sr", 0.2944, 0.3546, 0.6819], ["O", 0.8357, 0.3836, 0.6545], ["O", 0.6704, 0.8542, 0.9668], ["Sr", 0.395, 0.0191, 0.6909], ["Sr", 0.8416, 0.4899, 0.9344], ["O", 0.8854, 0.5755, 0.8441], ["Nd", 0.0782, 0.1794, 0.8769], ["Nd", 0.6339, 0.6058, 0.8], ["O", 0.8146, 0.6734, 0.5961], ["O", 0.3665, 0.2508, 0.8563], ["Nd", 0.6195, 0.204, 0.6277], ["Sr", 0.387, 0.5769, 0.7418], ["Nd", 0.0893, 0.9277, 0.9414], ["Sr", 0.7533, 0.8252, 0.8693], ["Sr", 0.1966, 0.4387, 0.8095], ["Sr", 0.404, 0.5514, 0.8783], ["Sr", 0.3544, 0.818, 0.6272], ["Sr", 0.7225, 0.0418, 0.9371], ["Nd", 0.1529, 0.3889, 0.9511], ["O", 0.073, 0.6245, 0.7862], ["Sr", 0.6341, 0.1805, 0.7619], ["O", 0.3687, 0.1848, 0.5978], ["Nd", 0.9857, 0.838, 0.6946], ["O", 0.8817, 0.2341, 0.7765], ["O", 0.0089, 0.6604, 0.717], ["O", 0.3253, 0.6386, 0.9657], ["O", 0.6132, 0.2141, 0.8384], ["O", 0.1682, 0.8374, 0.6626], ["O", 0.1567, 0.8298, 0.5994], ["O", 0.0228, 0.4966, 0.9659], ["O", 0.8135, 0.6625, 0.6643], ["O", 0.6119, 0.3774, 0.7903], ["Nd", 0.9407, 0.6388, 0.6267], ["O", 0.6607, 0.3336, 0.9647], ["O", 0.8528, 0.0562, 0.8938], ["O", 0.4872, 0.0485, 0.9014], ["O", 0.9918, 0.0244, 0.9672], ["O", 0.2084, 0.3421, 0.5973], ["O", 0.9955, 0.002, 0.5979], ["O", 0.8462, 0.6838, 0.9629], ["O", 0.3887, 0.775, 0.7133], ["Sr", 0.1837, 0.0663, 0.6281], ["O", 0.8088, 0.9189, 0.6985], ["Sr", 0.0575, 0.5314, 0.8746], ["Sr", 0.0332, 0.346, 0.6251], ["O", 0.187, 0.8231, 0.9665], ["O", 0.1982, 0.1045, 0.9086], ["O", 0.4202, 0.9899, 0.7809], ["Sr", 0.2136, 0.8311, 0.7525], ["Nd", 0.569, 0.7645, 0.6863], ["Nd", 0.6459, 0.4204, 0.8649], ["O", 0.5237, 0.5391, 0.7054], ["O", 0.2192, 0.2285, 0.7897], ["O", 0.5067, 0.0067, 0.5978], ["O", 0.4424, 0.6451, 0.789], ["Sr", 0.8388, 0.1599, 0.6874], ["O", 0.4889, 0.2507, 0.665], ["Sr", 0.9652, 0.4492, 0.7457], ["O", 0.009, 0.9655, 0.8509], ["Sr", 0.896, 0.0538, 0.8118], ["Sr", 0.1689, 0.6183, 0.6873], ["Sr", 0.463, 0.2517, 0.9327], ["O", 0.3235, 0.6475, 0.5957], ["O", 0.8568, 0.8085, 0.7963]]}, "definitions": "The barrier for holes is the channel's valence edge less the insulator's, and that for electrons is the insulator's conduction edge less the channel's. By our own rule, the glass's valence edge passes over one filled level for every 20 anions, which in oxides usually puts it 0.2 to 0.7 eV under the highest, and with nitrogen can put it further. Its conduction edge passes over up to as many empty levels that are spread over fewer than ten atoms.", "run_times": ["r²SCAN and HSE06 on the channel's crystal in our DFT code (8 atoms): 8 s on 16 vCPUs (Intel Xeon).", "melt, quench and vibrations of the glass with PET-MAD, 6 runs (99 atoms): 884 to 2,202 s each on 4 vCPUs (AMD EPYC, Intel Xeon).", "r²SCAN relaxation of the glass in our DFT code, 6 runs (99 atoms): 214 to 809 s each on 16 vCPUs (Intel Xeon).", "levels of the glass in our DFT code, once with HSE06 and twice with dielectric-dependent PBE0, 6 runs (99 atoms): 488 to 897 s each on 16 vCPUs (Intel Xeon).", "melt and quench of the insulator on the channel with PET-MAD, 10 runs (268 atoms): 510 to 2,412 s each on 16 vCPUs (AMD EPYC, Intel Xeon).", "r²SCAN relaxation of the stack in our DFT code, 10 runs (364 atoms): 278 to 794 s each on 16 vCPUs (Intel Xeon)."]}